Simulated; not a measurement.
{"step": "SiHCl3* → SiCl3* + H*", "covered_by": "Me-amd*, 4 in the cell, or 2.7 a nm²", "abbreviations": {"Me-amd": "N,N'-dimethylacetamidinate, C4H9N2"}, "face": "CoSi₂(111)", "about": "Part of a network of reactions for the thermal atomic layer deposition of CoSi2 on itself. The slab was cut from the crystal at rev-vdW-DF2's lattice (a = 5.349 Å), and is 10.7 Å thick, with its lowest 50% of atoms held and Si outermost. In rev-vdW-DF2 it had the lowest surface energy of 18 endings of 9 low-index faces that aren't polar, each in its smallest cell, at chemical potentials midway between those of the film's equilibria with its two neighbouring solids. In rev-vdW-DF2's tests of this slab with Cl, CO and an adatom, a finer k-mesh than the energies' moved an energy of adsorption by up to 0.02 eV (1.6%), a wider cell (where the site was the same) by 0.01 eV (1.2%), and more held layers by 0.09 eV (7.5%), where the percentages are of those energies' mean size.", "method": "Plane-wave PAW DFT in our DFT code. rev-vdW-DF2 made the structures and vibrations, from starts that learned potentials proposed, and r²SCAN+rVV10, optB88-vdW and RPBE are single points on those structures. optB88-vdW is close kin to rev-vdW-DF2, so their agreement shows little. RPBE has no dispersion, so it binds large fragments too weakly, to the slab and to each other. A star marks what is adsorbed. Energies are electronic, with no zero-point energy unless they say so. PET-MAD ran with D3 dispersion. The slab is Co48Si96, with its lowest 72 atoms held, in a cell of 1.49 nm² by 30 Å, with a dipole correction. Its k-mesh is 2×2 shifted for structures and 3×3 shifted for energies, which are extrapolated from a Gaussian smearing of 0.2 eV. Each energy had a search for lower electronic states. rev-vdW-DF2's also tested for a magnet, and the other methods have spin only where it found one. In a bond or a structure the slab's atoms are marked (s) and the layer's (l), and z is from the slab's highest atom under the layer alone. Atoms count as bonded within 1.22 times the sum of their covalent radii plus 0.1 Å, and hollows of different stacking aren't told apart. Wavenumbers are with the slab held still, so by the reduced mass the stretch of a bond to one of its atoms is too low, by up to about half where that atom is much the lighter. The layer is held still too, so the stretch of a heavy atom's bond to one of its light atoms can be several times too low. The layer's copies are spectators, and whatever the equation names is added to them. Every structure has that same count, which stay whole on the slab but are arranged anew, and its energy is taken against the layer alone, as its own search arranged it, which needn't be the lowest way. What is added can squeeze the spectators into the rest of a small cell, which can cost more than on a wide face at this coverage. Only a metal atom that is added, bare or in a complex, may bond to spectators, and not if one of its ligands is their like. Any other bond to one counts as another species, and so as another step. Whether such a layer would form, or last at a process's temperature, isn't tested here. Each reactant and product is at its lowest found, in a cell of its own with the whole layer. But SiHCl3* was sought by landing the free molecule, so a lower form may lie behind a barrier. A path may pass through such a form, and the values still count from the given one.", "the_layer_alone_in_rev-vdW-DF2": {"copies_by_their_bonds": {"N to 1 Co; N to 1 Si": 3, "N to 1 Co and 1 Si; N to 1 Si": 1}}, "search": "The learned potential PET-MAD began 18 scans and 40 guesses with the bonds half made, tried tops in 160 further arrangements of the spectators, and refined the lowest. DFT tried 2 of its lowest paths, and a lower one may exist. Moves between sites, of the spectators too, are taken to be faster than the step.", "known_errors": ["Against 15 barriers of small molecules on Ru, Rh, Ir and NiAl, derived from measurements (three are those of functionals that match molecular beams, one of them RPBE), the mean absolute error was 0.41 eV (46% of the mean size) in rev-vdW-DF2, 0.50 (55%) in r²SCAN+rVV10, 0.35 (39%) in optB88-vdW and 0.16 (18%) in RPBE. On average rev-vdW-DF2 put the 7 from the gas 0.56 eV (77%) too low, the 5 splittings on the surface 0.29 eV (31%) too low and the 3 recombinations 0.28 eV (22%) too high. In rev-vdW-DF2, 29 differences between them of over 0.2 eV (0.87 on average) were 58% off, and 86% had the right sign. So rev-vdW-DF2 missed our pass mark (0.2 eV and 25%, with differences under 50% off and 85% right in sign). RPBE met it. Trends between faces are barely tested. No measured case had a halogen, a precursor or a large ligand, or was on Mo or a silicide.", "That check is of clean faces. Among spectators only two values were checked, water's binding among O on Ru and CO's barrier to burning among O on Rh (with 0.44 of a layer, against the measured 0.5), and the mean absolute error was 0.18 eV (20% of the mean size) in rev-vdW-DF2, 0.33 (37%) in r²SCAN+rVV10, 0.18 (21%) in optB88-vdW and 0.27 (30%) in RPBE. These are too few for a pass.", "A lower arrangement may exist. A fragment that is no step's reactant has seldom had such a start.", "Of 161 random states and tops on covered faces, a search twice as long from another seed found one lower by over 0.1 eV for 29 (18%), by 1.12 eV at most, and only a higher one for 25. It found one for 1 of the 2 that had none.", "In 14 random cases with no spin in the narrower cells, VASP's r²SCAN+rVV10 gave the saddles' heights over their two ends within 0.008 eV of this program's on average (1.0% of their mean size), and 0.04 eV at worst."], "outcome": "The top is a saddle that was converged on DFT's forces, with a negative curvature along its mode. DFT relaxations from its two sides gave the structures before and after it. Those could stop at 0.05 eV/Å, so either may be a shelf and no true minimum.", "top_above_the_reactants_eV": {"covered": {"rev-vdW-DF2": 0.42, "r²SCAN+rVV10": 0.56, "optB88-vdW": 0.43, "RPBE": 1.0, "range": "0.58 eV, 96% of their mean size (0.14 eV without RPBE)"}, "clean": {"rev-vdW-DF2": 0.6, "r²SCAN+rVV10": 0.54, "optB88-vdW": 0.7, "RPBE": 0.72}}, "top_above_the_free_molecule_eV": {"covered": {"rev-vdW-DF2": 0.0, "r²SCAN+rVV10": 0.11, "optB88-vdW": -0.16, "RPBE": 1.43, "range": "1.59 eV, 374% of their mean size (0.27 eV without RPBE)", "signs": "differ"}, "clean": {"rev-vdW-DF2": 0.21, "r²SCAN+rVV10": 0.14, "optB88-vdW": 0.2, "RPBE": 0.95}}, "rates": {"about": "By transition-state theory, at kT/h over the highest in free energy of the top and the two sides, with no tunnelling, diffusion or count of equivalent paths. Where two fragments meet, a constant is per site, and is to be multiplied by both coverages. The adsorbate's atoms vibrate harmonically on a rigid slab, with imaginary modes and those under 50 cm⁻¹ raised to that, which understates the entropy of what is loosely bound. They leave out the layer's own vibrations and the entropy of its arrangements. The products apart have no energy here, so no rise to them is counted.", "°C": [200, 300, 400], "forward": {"rev-vdW-DF2_zero_point_change_to_the_top_eV": -0.14, "rev-vdW-DF2_prefactor_over_the_top_at_300_°C_per_s": "4.5e+12", "log10_rate_constant_per_s": {"rev-vdW-DF2": [9.6, 10.2, 10.6], "r²SCAN+rVV10": [8.1, 9.0, 9.6], "optB88-vdW": [9.5, 10.1, 10.6], "RPBE": [3.4, 5.1, 6.3], "range": [6.2, 5.1, 4.3], "range_without_RPBE": [1.5, 1.2, 1.0]}}, "from_the_gas": {"about": "Of an ideal gas that is trapped at every collision, and then either leaves or takes this step, on 15 sites a nm². It assumes a free way to where the path begins, which may be a ready hole in the layer, so the real chance may be orders of magnitude lower.", "collisions_per_site_and_s_at_10_Pa": [6900.0, 6300.0, 5800.0], "log10_chance_per_collision_if_the_way_in_is_free": {"rev-vdW-DF2": [-2.7, -2.7, -2.6], "r²SCAN+rVV10": [-3.9, -3.6, -3.4], "optB88-vdW": [-1.0, -1.2, -1.4], "RPBE": [-18.0, -15.3, -13.3], "range": [17.0, 14.1, 11.9], "range_without_RPBE": [2.9, 2.4, 2.0]}}}, "in_rev-vdW-DF2": {"apart": {"SiHCl3*": "it lies clear of the slab", "H*": "H to 1 Co and 1 Si"}, "along_the_path": {"before": {"eV_against_the_top_on_the_structures_mesh": -0.42, "parting_Si2–H3_Å": 1.48, "bonded": "it lies clear of the slab"}, "top": {"eV_against_the_top_on_the_structures_mesh": 0.0, "parting_Si2–H3_Å": 1.77, "bonded": "no bond to the slab"}, "after": {"eV_against_the_top_on_the_structures_mesh": -0.4, "parting_Si2–H3_Å": 3.07, "bonded": "H to 1 Si"}}, "at_the_top": {"bonds_to_the_slab_Å": "none, and the nearest contact is 1.91 Å", "own_bonds_Å": {"Cl1–Si2": 2.11, "Si2–H3": 1.77, "Si2–Cl4": 2.16, "Si2–Cl5": 2.15}, "bader_charge_e": -0.51, "bader_charges_e": {"Cl1": -0.74, "Si2": 1.95, "H3": -0.24, "Cl4": -0.73, "Cl5": -0.74}, "work_function_eV": {"the_layer_alone": 2.35, "with_it": 3.32}, "wavenumbers_cm-1": "614i 41 51 72 74 79 100 154 164 222 424 456 519 731 847", "to_the_nearest_spectators_Å": ["Cl1–H(l) 2.58", "Si2–H(l) 2.67", "Cl5–H(l) 2.72"], "structure_Å": "Cl1 0.00 0.00 3.03; Si2 1.57 -1.30 3.55; H3 2.10 -1.81 1.94; Cl4 2.55 -0.15 5.09; Cl5 0.59 -2.80 4.74; H(l) -2.43 -0.86 3.09; H(l) 4.20 -0.88 3.30; H(l) 2.28 -4.23 3.17"}}, "notes": ["Some of the clean face's values are from a cell of another width.", "In RPBE the reactant lies above the free molecule at this structure, so barriers and rates from that state mean little there."], "doubts": ["Some of these results are doubtful; see the notes after them."], "notes_on_the_results": {"doubts": ["Past the top one product has yet to bond to the surface. DFT didn't follow the rest of the way, so the barrier may be too low."]}, "run_times": ["a search for a fragment's layers with the learned potential PET-MAD (249 atoms): 7,604 s on 16 vCPUs (AMD EPYC).", "anneals by molecular dynamics, and relaxations with a learned potential, and not DFT (204 atoms): 134 s on one shared H100.", "relaxations with a learned potential, and not DFT (204 atoms): 2 s on one shared H100.", "rev-vdW-DF2 relaxation of a slab in our DFT code, 4 runs (204 atoms): 276 to 642 s each on 16 vCPUs (AMD EPYC).", "rev-vdW-DF2 single point on a slab in our DFT code, with a search for lower electronic states, 2 runs (204 to 209 atoms): 335 to 492 s each on 32 vCPUs (AMD EPYC, Intel Xeon).", "a search for a fragment's poses with the learned potential PET-MAD (149 atoms): 707 s on 16 vCPUs (AMD EPYC).", "a search for a step's saddles with the learned potential PET-MAD, 2 runs (149 to 209 atoms): 3,490 to 11,726 s each on 16 vCPUs (AMD EPYC, Intel Xeon).", "a search for a fragment's poses among spectators with the learned potential PET-MAD (209 atoms): 1,021 s on 16 vCPUs (AMD EPYC).", "rev-vdW-DF2 search for a saddle and its ends in our DFT code, with the learned potential PET-MAD choosing the steps (209 atoms): 5,819 s on 16 vCPUs (Intel Xeon).", "r²SCAN+rVV10 single point on a slab in our DFT code, with a search for lower electronic states, 2 runs (204 to 209 atoms): 305 to 687 s each on 32 vCPUs (Intel Xeon).", "optB88-vdW single point on a slab in our DFT code, with a search for lower electronic states, 2 runs (204 to 209 atoms): 61 to 76 s each on 32 vCPUs (AMD EPYC).", "RPBE single point on a slab in our DFT code, with a search for lower electronic states, 2 runs (204 to 209 atoms): 56 to 142 s each on 32 vCPUs (Intel Xeon).", "rev-vdW-DF2 single point on a slab in our DFT code, with a search for lower electronic states (204 atoms): 116 s on 16 vCPUs (Intel Xeon).", "rev-vdW-DF2 force constants of an adsorbate by finite differences in our DFT code (209 atoms): 1,594 s on 16 vCPUs (Intel Xeon)."]}